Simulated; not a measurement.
{"formula": "CaMn5Cl12", "space_group": "C2/m", "property": "effective masses", "method": {"name": "r²SCAN+U+rVV10 without spin–orbit coupling or phonons, as the bare bands' conductivity masses, averaged over each edge's carriers at 300 K", "program": "The DFT code and BoltzTraP2 26.3.1"}, "notes": ["The layers lie in the ab plane.", "A carrier's mass is the harmonic mean over directions.", "The distance to the next band is the least at one k-point, among the states within 0.1 eV of the edge.", "A density-of-states mass is that of one band with both spins which would hold as many carriers.", "The moments are held in their order, which a real crystal may have lost at 300 K. Another order, even of nearly the same energy, can halve or double a heavy mass.", "Values are capped at 50 mₑ. A heavier mass is only rough, and the interpolation's noise can make it far too light.", "The calculated cell is nearly 3 copies of a smaller one. That folds the bands, so the next band can be the same one, brought from another wavevector.", "These masses can depend strongly on the U, and with the same U two codes differed by a quarter in one of our tests. Real carriers in such a crystal may hop as small polarons, which are left out.", "The remaining notes are on the crystal's structure and ground state.", "In our tests on five chlorides and bromides, the gap in r²SCAN with a U was up to 1.5 eV too narrow.", "r²SCAN+U+rVV10 can choose the wrong magnetic order, or give one to a crystal that really has none."], "caution": "Some of these results are doubtful; see the notes after them.", "structure": {"cell": {"a": 6.492, "b": 11.245, "c": 11.813, "beta": 100.55}, "sites": [["Ca", "2a", 0, 0, 0], ["Mn", "2d", 0, 0.5, 0.5], ["Mn", "4g", 0, 0.3334, 0], ["Mn", "4h", 0, 0.1666, 0.5], ["Cl", "4i", 0.1268, 0, 0.3816], ["Cl", "4i", 0.3124, 0, 0.8769], ["Cl", "8j", 0.1279, 0.3336, 0.3829], ["Cl", "8j", 0.2177, 0.1767, 0.1232]], "relaxed_in": "r²SCAN+U+rVV10 (U = 1.7 eV on Mn)", "starting_structure": "a calculated one from the Alexandria database"}, "values": {"electron_mass_mₑ": 2.0, "electron_masses_by_direction_mₑ": {"along b": 1.3, "along a": 1.3, "normal to the ab plane": "over 50"}, "electron_mass_within_layers_mₑ": 1.3, "electron_density_of_states_mass_mₑ": 4.4, "effective_density_of_conduction_states_at_300_K_per_cm3": 2.3e+20, "distance_to_the_next_conduction_band_of_its_spin_eV": 0.0, "distance_to_the_conduction_bottom_of_the_other_spin_eV": 0.17, "hole_mass_mₑ": 4.8, "hole_masses_by_direction_mₑ": {"along b": 3.2, "along a": 3.2, "normal to the ab plane": "over 50"}, "hole_mass_within_layers_mₑ": 3.2, "hole_density_of_states_mass_mₑ": 6.4, "effective_density_of_valence_states_at_300_K_per_cm3": 4.1e+20, "distance_to_the_next_valence_band_of_its_spin_eV": 0.0, "distance_to_the_valence_top_of_the_other_spin_eV": 0.02}, "ground_state": {"method": "r²SCAN+U+rVV10", "program": "dft", "energy_above_hull_meV_per_atom": 12, "magnetic_order": "ferrimagnetic", "kind_of_order_is_decided_in_this_method": false}, "notes_on_the_results": {"notes": ["Electrons: 1.30 mₑ along b, 1.31 along a and over 1100 normal to the ab plane, with a harmonic mean of 1.96. Within the layers the mass runs from 1.30 mₑ along b to 1.31 along a, with a harmonic mean of 1.31. Their density-of-states mass, that of one band with both spins which would hold as many carriers as all their valleys do, is 4.39 mₑ. At the edge's own wavevector, the next band of its spin lies 0.48 eV higher. Among the states within 0.1 eV of the edge, that vertical distance falls to zero. The other spin's edge lies about 0.17 eV higher.", "Holes: 3.21 mₑ along b, 3.22 along a and over 1900 normal to the ab plane, with a harmonic mean of 4.82. Within the layers the mass runs from 3.21 mₑ along b to 3.22 along a, with a harmonic mean of 3.21. Their density-of-states mass, that of one band with both spins which would hold as many carriers as all their valleys do, is 6.40 mₑ. At the edge's own wavevector, the next band of its spin lies 0.21 eV lower. Among the states within 0.1 eV of the edge, that vertical distance falls to zero. The other spin's edge lies about 0.02 eV lower.", "The remaining notes are on the crystal's structure and ground state.", "The magnetic order is undecided, since the lowest states are too close to rank with confidence."], "on_the_method": {"known_error": "We have no test on magnets or on bands as narrow as its holes', whose masses depend strongly on the functional and the U, and whose real carriers often hop as small polarons."}}, "run_times": {"this_property": ["r²SCAN+U+rVV10 single point with band energies, 7 runs (18 atoms, 96 k-points, spin-polarised): from 34 s (bands at 42 k-points) to 3.1 min (bands at 320 k-points) on 16 vCPUs (Intel Xeon), summing to 12 min.", "BoltzTraP2, band interpolation and Boltzmann transport (18 atoms, 16 bands, 604 irreducible k-points): 22 s on 4 vCPUs (Intel Xeon).", "Together these used 3.2 vCPU-hours."]}}